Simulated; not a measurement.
{"formula": "Zr5Sb4", "space_group": "P6_3/mcm", "property": "Bader charges", "method": {"name": "r²SCAN, with Bader's analysis of the density", "program": "our DFT code", "known_error": "In our tests on over 100 crystals, our DFT code's and VASP's mean charges of an element differed by 0.01 e in the median, and by about 0.3 e at most, in perchlorates, where our DFT code's match a calculation with all the electrons."}, "notes": ["Sites are numbered by element in the order of the structure's list, and are given only where an element's atoms differ by 0.05 e or more.", "A Bader charge is not an oxidation state: in a salt it's usually smaller, and in an alloy it also counts how the atoms share the space.", "Our own script averages the atoms' charges, and gives any maximum of the density on a bond between two like atoms of a non-metal or metalloid to those atoms.", "Electrons between the atoms, as in an electride, count as an atom's unless the density has a maximum there.", "The values leave out spin–orbit coupling."], "values": {"mean_charges_e": {"Zr": 1.14, "Sb": -1.43}, "charges_of_unlike_sites_e": {"Zr1": 0.99, "Zr2": 1.25, "Sb1": -1.09, "Sb2": -1.54}, "mean_basin_volumes_Å3": {"Zr": 16.8, "Sb": 29.0}}, "structure": {"cell": {"a": 8.821, "c": 5.942}, "sites": [["Zr", "4d", "1/3", "2/3", 0], ["Zr", "6g", 0.2807, 0, 0.25], ["Sb", "2b", 0, 0, 0], ["Sb", "6g", 0.6105, 0, 0.25]], "relaxed_in": "r²SCAN", "starting_structure": "a calculated one from the Materials Project"}, "ground_state": {"method": "r²SCAN", "program": "our DFT code", "energy_above_hull_meV_per_atom": 49, "magnetic_order": "none"}, "run_times": {"this_property": ["Our DFT code, r²SCAN single point with Bader charges (18 atoms, 324 k-points): 17 s on 16 vCPUs (AMD EPYC)."]}}